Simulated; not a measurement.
{"formula": "LuVO4", "space_group": "I4_1/amd", "property": "the optical frequencies, with the atoms that move in each", "method": {"name": "lattice dynamics at Γ, starting from the crystal as relaxed in AM05", "program": "VASP 6.6.1", "run_in": "AM05", "as_run": ["VASP calculated the vibrations at Γ from displacements in AM05, for the relaxed crystal."], "in_general": "The harmonic frequencies at the zone centre of the primitive cell are calculated in the ground state's own method and magnetic order, for a metal or an insulator. They leave out the longitudinal shift, anharmonicity and the rest of the zone, so they can't show that a crystal is stable. Against 15 or more crystals' measurements, r²SCAN's and HSE06's highest frequency was typically 2 or 3% off, more if soft. Our DFT code gives the force constants, or VASP the forces on displaced atoms, from which our own scripts take them. The scripts impose the crystal's symmetry and the acoustic sum rule, and find the modes."}, "notes": ["VASP calculated the vibrations at Γ from displacements in AM05, for the relaxed crystal."], "structure": {"origin_choice": 2, "cell": {"a": 7.034, "c": 6.183}, "sites": [["Lu", "4a", 0, 0.75, 0.125], ["V", "4b", 0, 0.25, 0.375], ["O", "16h", 0, 0.0633, 0.1991]], "relaxed_in": "AM05", "starting_structure": "a measured one from the Crystallography Open Database"}, "values": {"lowest_optical_vibration_at_Γ_in_cm⁻¹": 99, "highest_vibration_at_Γ_without_the_longitudinal_shift_in_cm⁻¹": 902}, "notes_on_the_results": {"notes": ["Optical vibrations at Γ in cm⁻¹, each with the element that has the largest share of its kinetic energy: 99 (100% O), 104 (×2, 85% Lu), 112 (97% Lu), 158 (×2, 84% O), 174 (×2, 35% O), 181 (100% O), 188 (50% O), 235 (×2, 93% O), 239 (×2, 52% O), 261 (51% O), 262 (100% O), 306 (×2, 81% O), 347 (100% O), 370 (100% O), 384 (×2, 87% O), 437 (65% O), 443 (100% O), 478 (79% O), 789 (×2, 68% O), 818 (63% O), 830 (69% O), 846 (×2, 71% O), 884 (100% O), 902 (100% O). In a polar crystal these are the transverse frequencies.", "Each element's frequency in cm⁻¹, if one of its atoms moved in every primitive cell, all in step, with the other atoms held, as a root mean square over sites and directions: Lu 128, V 509 and O 497. The root mean square of all the frequencies at Γ, with the three acoustic ones as zero, is 459 cm⁻¹."]}, "run_times": {"this_calculation": ["VASP, AM05 forces in one displaced cell for Γ phonons, 8 runs (12 atoms, 5×5×5 k-mesh): 86 s to 3.2 min each on 16 vCPUs, summing to 18 min."]}}